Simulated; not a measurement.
{"formula": "Ba3Lu4O9", "space_group": "R32", "property": "core-level shift in X-ray photoemission", "of": {"line": "Ba 3d", "reference": "barium, in space group 229"}, "method": {"name": "r²SCAN without spin–orbit coupling, with a core electron taken out of one atom in a supercell of 64 atoms, and the valence electrons relaxed (ΔSCF). Our own script subtracts the reference crystal's result", "program": "VASP 6.6.1, with our DFT code and pydefect 0.10.1 for a charged supercell's images", "known_error": "In our tests on 16 lines of oxides with a gap, 11 shifts were 0.4 to 1.5 eV above the measured ones, by 1.1 on average, and the others, which were Ti's and those of the narrow-gap Bi₂O₂Se, were up to 0.8 below them."}, "notes": ["The hole leaves the supercell charged. The screening part includes a correction of +0.51 eV for its periodic images, with the electrons' permittivity of 4.0 to 4.1 that our DFT code gives in r²SCAN.", "Counted from the valence band's top, as the known error's measurements of such crystals are too, a shift tells as much of that top as of the atom's charge. Counted from the Fermi level, as most spectra are, the line would lie higher by up to that top's real distance from the conduction band. The top is r²SCAN's, whose error differs between kinds of state, so a small shift between two crystals with unlike tops may be the functional's.", "The f states of Lu are treated as ordinary bands, without spin–orbit coupling or a correction for their correlation. If they lie at the valence band's top, the energy, which is counted from there, is less sure than usual.", "The sites of Ba are numbered as the structure lists them, and a value without a site is the mean over its atoms.", "A positive shift is a higher binding energy than the reference's. The initial-state part is from the level's depth in the ground state, and the screening part is positive where the hole is screened less well than in the reference. Satellites, vibrations and surfaces are left out.", "The level's depth is from the crystal's own cell, and the screening part from two runs of the supercell with the same settings, with the hole and without. There the hole's atom is a species of its own, and the others may have softer PAW files.", "The reference was calculated at its measured structure.", "The remaining notes are on the crystal's structure and ground state.", "The gap in r²SCAN is typically 20 to 30% too narrow, by our tests."], "structure": {"cell": {"a": 5.999, "c": 24.889}, "sites": [["Ba", "3a", 0, 0, 0], ["Ba", "6c", 0, 0, 0.4183], ["Lu", "6c", 0, 0, 0.157], ["Lu", "6c", 0, 0, 0.2819], ["O", "9d", 0.5498, 0, 0], ["O", "18f", 0.0121, 0.4611, 0.4436]], "relaxed_in": "r²SCAN", "starting_structure": "a calculated one from the Open Quantum Materials Database"}, "values": {"binding_energy_from_the_valence_band_top_eV": 778.77, "binding_energy_shift_eV": -1.73, "initial_state_part_eV": -3.49, "screening_part_eV": 1.76, "binding_energy_from_the_valence_band_top_by_site_eV": {"Ba1": 778.93, "Ba2": 778.69}, "binding_energy_shift_by_site_eV": {"Ba1": -1.57, "Ba2": -1.81}, "initial_state_part_by_site_eV": {"Ba1": -3.38, "Ba2": -3.55}, "screening_part_by_site_eV": {"Ba1": 1.8, "Ba2": 1.74}, "counted_from": "the valence band's top", "reference_counted_from": "the Fermi level"}, "ground_state": {"method": "r²SCAN", "program": "our DFT code", "energy_above_hull_meV_per_atom": 8, "magnetic_order": "none"}, "notes_on_the_results": {"notes": ["The remaining notes are on the crystal's structure and ground state.", "The crystal lies 8 meV per atom above another structure of this formula, one from the Materials Project in space group R3."]}, "run_times": {"this_property": ["Our DFT code, r²SCAN DFPT permittivity and Born charges with their ground state (16 atoms, 49 k-points, 49-point k-mesh for the density and further k-points of its own for the field's response): 16 s on 16 vCPUs (AMD EPYC).", "pydefect, image-charge correction: 2 s on 4 vCPUs (AMD EPYC).", "Its runs, timed or not, include those on its reference."]}}